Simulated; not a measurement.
{"title": "BH₃(g) + H* → BH₂* + H₂(g), at a surface Si atom on H-covered Si(001)-2×1, strained by +3.0% in its plane", "sort": "exchange with a surface group", "process": "epitaxy on Si from the vapour, or its doping, pretreatment or contamination", "equation": "BH₃(g) + H* → BH₂* + H₂(g)", "surface": "H-covered Si(001)-2×1, strained by +3.0% in its plane: rows of dimers, eight to a cell. Each dangling bond bears H. The site is a surface Si atom. In the equation, * marks a group on the surface.", "molecules": ["borane"], "series": [{"series": "exchange with a surface group, as the strain changes (reaction: BH₃(g) + H* → BH₂* + H₂(g); crystal: Si; face: (001)-2×1; cover of the other sites: H; at a surface Si atom)", "what_changes": "the strain", "here": "strained by +3.0% in its plane"}, {"series": "exchange with a surface group, as the reaction changes (crystal: Si; face: (001)-2×1; cover of the other sites: H; strain: strained by +3.0% in its plane; at a surface Si atom)", "what_changes": "the reaction", "here": "BH₃(g) + H* → BH₂* + H₂(g)"}], "method": {"slab": "The slab has 7 atomic layers, and was built, before its strain, at the bulk's r²SCAN+rVV10 lattice constants. Its lowest two layers are held, as is the underside's ending of H. The top's reconstruction and cover were chosen, and weren't tested against others. For this record DFT relaxed all but the 64 held atoms of the slab's 160 (Si₁₁₂H₄₈), in a periodic cell of 15.84 by 15.84 Å at 90° (2.51 nm²) that is 25 Å high.", "dft": "Plane-wave PAW DFT in our DFT code, with a cutoff of 510 eV (around which the plane waves fade out), the single k-point (0.25, 0.25), Gaussian smearing of 0.02 eV and a dipole correction. Each gas is one molecule in a box, at the same cutoff. Structures were converged on r²SCAN+rVV10's own forces, to 0.03 eV/Å unless a doubt says otherwise, by our optimiser, in which a learned potential only chooses the next point. Each energy is then a single point with a search for lower electronic states, magnetic ones included. The values in HSE06-D3(BJ), rev-vdW-DF2, RPBE and ωB97M-V are such single points on r²SCAN+rVV10's structures, and not those methods' own minima or saddles. RPBE has no dispersion term, so can put a state that dispersion binds, as it does a large adsorbed molecule, far too high.", "search": "Paths were searched with the potential PET-MAD (PET-MAD-S 1.6, learned from r²SCAN without spin), with D3(BJ) added. From 1 choice of reacting atoms it relaxed 106 poses with the bonds half made, tried to climb from 12 of them to saddles, and drove the bonds from 26 other starts, and found 2 paths, repeats included. One of the lowest paths was then tried in DFT. Each saddle has a negative curvature in DFT, and was followed down on both sides. A lower path, or another reaction altogether, may exist. Any barrier between the gas and the path's start wasn't searched for in DFT.", "clusters": "A value “on a cluster” is the slab's in ωB97M-V, plus the named method's less ωB97M-V's on H19BSi9, which is cut from each structure around the reacting atoms, with H on its 12 cut bonds. A gas is its own cluster. Those runs are our DFT code's, all-electron and scalar-relativistic, with the functionals in x2c-TZVPPall with added diffuse functions, and with no counterpoise correction. CCSD(T) is on restricted Hartree–Fock orbitals, with a frozen core and frozen natural orbitals, in x2c-TZVPPall, and MP2 adds the step to x2c-QZVPPall with diffuse functions, without extrapolating. Whatever the cluster leaves out, such as most of a molecule's binding by dispersion, stays the hybrid's. As a test of the cut, the change from r²SCAN+rVV10 to ωB97M-V in the reaction energy differs by 0.01 eV between cluster and slab, or 11% of that value.", "zero_point_terms": "They are harmonic, from the vibrations of 10 atoms at and around the reacting bonds, with all the others held. Each is for r²SCAN+rVV10's own states, and needn't suit a method whose value is between others.", "warnings": "The optimiser's points go through the program's interface for dynamics, which can warn of a trajectory's energy whenever the search jumps to an unrelated structure. A real change of electronic state at a given structure shows against its single point, and is then listed as a doubt."}, "known_errors": ["This sort of step hasn't been checked against measurements. Where 17 of our saddles' energies from the gas were set against experiments, mostly for small molecules on silicon and metals, r²SCAN+rVV10 was off by 0.38 eV on average (70% of their mean size), and too low in 16. On the same structures the error was 0.30 eV (55%) in rev-vdW-DF2, 0.28 eV (51%) in RPBE.", "In 94 random steps of this kind, a second search with two to four times the tries found a path more than 0.1 eV lower, or one with no barrier, in 6, where barriers averaged 1.0 eV. Six slower ones hadn't ended, and neither search can find a mechanism that wasn't among its routes.", "On our structures, mostly of non-metals, VASP's single points repeated 133 of r²SCAN+rVV10's barriers to 0.008 eV on average (1% of their mean size), and 159 reaction energies to 0.012 eV (1%). A finer k-mesh moved such values by under 0.01 eV on average (under 1%), and by 0.17 eV at most.", "Energies are electronic ones, extrapolated to no smearing, with no zero-point, thermal or entropy terms and no spin–orbit coupling. They hold for this slab and coverage, and the slab's size wasn't varied for this case."], "doubts": ["Some of these results are doubtful; see the notes after them."], "reacting_bonds": {"site_and_mechanism": "the two bonds swap partners", "bonds_to_form": ["B161–Si11", "H162–H159"], "bonds_to_break": ["B161–H162", "Si11–H159"]}, "outcome": "One saddle was found on the path.", "values": [{"quantity": "barrier, for a later part of the step", "definition": "The energy of the saddle less that of the adsorbed complex. The path itself starts 0.32 eV above the latter, and no barrier between those two was calculated.", "eV": {"r²SCAN+rVV10": 0.77, "CCSD(T) on a cluster": 0.64, "HSE06-D3(BJ)": 0.81, "rev-vdW-DF2": 0.68, "RPBE": 0.64, "ωB97M-V": 0.73}, "agreement": "The slab's 4 methods with dispersion span 0.13 eV, or 17% of r²SCAN+rVV10's value.", "zero_point_term_to_add_eV": {"r²SCAN+rVV10": -0.16}}, {"quantity": "saddle's energy from the gas, for a later part of the step", "definition": "The energy of the saddle less that of the reactants apart. It's negative where the saddle lies below the gas's level.", "eV": {"r²SCAN+rVV10": -0.1, "CCSD(T) on a cluster": 0.02, "HSE06-D3(BJ)": -0.12, "rev-vdW-DF2": -0.15, "RPBE": 0.14, "ωB97M-V": 0.03}, "agreement": "The slab's 4 methods with dispersion lie on both sides of zero, and span 0.18 eV. RPBE, without dispersion, has the opposite sign to r²SCAN+rVV10.", "zero_point_term_to_add_eV": {"r²SCAN+rVV10": -0.03}}, {"quantity": "reverse barrier, for a part of the step", "definition": "The energy of the saddle less that of the path's end.", "eV": {"r²SCAN+rVV10": 0.06, "CCSD(T) on a cluster": 0.02, "HSE06-D3(BJ)": 0.08, "rev-vdW-DF2": 0.08, "RPBE": 0.03, "ωB97M-V": 0.04}, "agreement": "The slab's 4 methods with dispersion span 0.04 eV.", "zero_point_term_to_add_eV": {"r²SCAN+rVV10": 0.01}}, {"quantity": "largest rise", "definition": "Each method's own largest rise from one state to a later one, between the reactants and the products, among the states that it calculated. In r²SCAN+rVV10 it's from the adsorbed complex to the saddle.", "eV": {"r²SCAN+rVV10": 0.77, "CCSD(T) on a cluster": 0.68, "HSE06-D3(BJ)": 0.81, "rev-vdW-DF2": 0.68, "RPBE": 0.64, "ωB97M-V": 0.75}, "agreement": "The slab's 4 methods with dispersion span 0.13 eV, or 17% of r²SCAN+rVV10's value.", "zero_point_term_to_add_eV": {"r²SCAN+rVV10": -0.16}}, {"quantity": "adsorption energy", "definition": "The energy of the adsorbed complex less that of the reactants apart. It's negative where the gas binds. In that state Si11–B161 formed already, though none of the step's bonds has parted. Only places near the reacting sites were searched.", "eV": {"r²SCAN+rVV10": -0.87, "CCSD(T) on a cluster": -0.62, "HSE06-D3(BJ)": -0.93, "rev-vdW-DF2": -0.83, "RPBE": -0.5, "ωB97M-V": -0.7}, "agreement": "The slab's 4 methods with dispersion agree on the sign, and span 0.23 eV, or 26% of r²SCAN+rVV10's value. RPBE, without dispersion, has the same sign as r²SCAN+rVV10.", "zero_point_term_to_add_eV": {"r²SCAN+rVV10": 0.12}}, {"quantity": "reaction energy", "definition": "The energy of the products apart less that of the reactants apart. It's negative where the step releases energy. The surface after was relaxed from this path's end, and may not be in its lowest form.", "eV": {"r²SCAN+rVV10": -0.12, "CCSD(T) on a cluster": 0.05, "HSE06-D3(BJ)": -0.13, "rev-vdW-DF2": -0.18, "RPBE": 0.07, "ωB97M-V": 0.05}, "agreement": "The slab's 4 methods with dispersion disagree on the sign, and span 0.23 eV, or 192% of r²SCAN+rVV10's value. RPBE, without dispersion, has the opposite sign to r²SCAN+rVV10. CCSD(T) on a cluster has the opposite sign to r²SCAN+rVV10.", "zero_point_term_to_add_eV": {"r²SCAN+rVV10": -0.08}}, {"quantity": "reaction energy before anything leaves", "definition": "The energy of the path's end less that of the reactants apart.", "eV": {"r²SCAN+rVV10": -0.16, "CCSD(T) on a cluster": -0.01, "HSE06-D3(BJ)": -0.19, "rev-vdW-DF2": -0.23, "RPBE": 0.11, "ωB97M-V": -0.01}, "agreement": "The slab's 4 methods with dispersion agree on the sign, and span 0.22 eV, or 138% of r²SCAN+rVV10's value. RPBE, without dispersion, has the opposite sign to r²SCAN+rVV10.", "zero_point_term_to_add_eV": {"r²SCAN+rVV10": -0.04}}, {"quantity": "desorption energy of what leaves", "definition": "The energy of the products apart less that of the path's end. It includes the surface's relaxation afterwards, and no barrier to it was searched for.", "eV": {"r²SCAN+rVV10": 0.04, "CCSD(T) on a cluster": 0.06, "HSE06-D3(BJ)": 0.07, "rev-vdW-DF2": 0.04, "RPBE": -0.04, "ωB97M-V": 0.06}, "agreement": "The slab's 4 methods with dispersion agree on the sign, and span 0.03 eV. RPBE, without dispersion, has the opposite sign to r²SCAN+rVV10.", "zero_point_term_to_add_eV": {"r²SCAN+rVV10": -0.04}}], "notes": ["Where two minima follow each other on the path, the saddle between them wasn't located. They can differ in conformation or in bonding.", "No rate is given, since the barrier or the vibrations that were calculated don't support one."], "states": {"about": "All of these are r²SCAN+rVV10's, unless a key names another method. An atom's number is its place in the cell, and a bonded neighbour is any atom within about 1.3 times the sum of the covalent radii, which at a saddle can be a mere contact. Energies count from the surface before the step, with any arriving gas far away. An imaginary wavenumber is from DFT's curvature along a direction that the optimiser's model gave, so its size is a lower limit. Stiff vibrations are the harmonic ones above 1300 cm⁻¹, of the atoms around the reacting bonds alone. Bader's charges are left out where their basins were doubtful, and on a slab with covalent bonds between like atoms, where their signs can mislead. Löwdin's are on another scale, and are too positive by the electrons that their orbitals miss, as their mean shows. A slab's gap and edges are those of the whole thin slab at its k-points, surface states and underside included, so they aren't the material's own. Those points omit Γ, so they can overstate even the slab's gap, and serve only to compare states. Where a molecule has no bound empty level, its LUMO is a state of its box. The dipole is the whole cell's, and is positive where its positive end is on top.", "in_order": [{"state": "the surface before the step", "is": "a minimum", "lengths_Å": {"Si11–H159": 1.49}, "stiff_vibrations_per_cm": [2149, 2157], "bonded_neighbours_Å": {"Si11": "H159 1.49, Si23 2.39, Si27 2.39, Si12 2.42", "H159": "Si11 1.49"}, "loewdin_charges_e": {"Si11": 0.15, "H159": -0.04, "mean of all atoms": 0.04}, "gap_eV": {"r²SCAN+rVV10": 1.64, "HSE06-D3(BJ)": 2.09}, "band_edges_from_the_vacuum_eV": {"r²SCAN+rVV10": {"highest_filled": -5.43, "lowest_empty": -3.79}, "HSE06-D3(BJ)": {"highest_filled": -5.67, "lowest_empty": -3.58}}, "dipole_e_Å": 0.14}, {"state": "the arriving gas", "is": "a molecule of BH₃", "lengths_Å": {"B161–H162": 1.19}, "stiff_vibrations_per_cm": [2560, 2691, 2692], "bonded_neighbours_Å": {"B161": "H163 1.19, H164 1.19, H162 1.19", "H162": "B161 1.19"}, "loewdin_charges_e": {"B161": 0.02, "H162": 0.06, "mean of all atoms": 0.05}, "homo_lumo_gap_eV": {"r²SCAN+rVV10": 6.27, "HSE06-D3(BJ)": 7.17}}, {"state": "the adsorbed complex", "is": "a minimum off the path, the lowest that was found with the gas whole, which may lie at another site", "energy_eV": -0.87, "lengths_Å": {"B161–H162": 1.2, "B161–H159": 1.31, "B161–Si11": 2.25}, "stiff_vibrations_per_cm": [1573, 1916, 2146, 2415, 2532, 2614], "bonded_neighbours_Å": {"Si11": "H159 1.64, B161 2.25, Si27 2.37, Si23 2.37, Si12 2.46", "H159": "B161 1.31, Si11 1.64", "B161": "H164 1.20, H162 1.20, H163 1.22, H159 1.31, Si11 2.25", "H162": "B161 1.20"}, "loewdin_charges_e": {"Si11": 0.39, "H159": 0.11, "B161": -0.49, "H162": 0.07, "mean of all atoms": 0.04}, "gap_eV": {"r²SCAN+rVV10": 1.62, "HSE06-D3(BJ)": 2.08}, "dipole_e_Å": -0.04, "other_bonds_since_the_reactants": "H159–B161 formed"}, {"state": "the path's start", "is": "a minimum", "energy_eV": -0.55, "lengths_Å": {"B161–Si11": 2.05, "H162–H159": 0.93, "B161–H162": 1.31, "Si11–H159": 2.21}, "other_bonds_since_the_reactants": "H159–B161 formed"}, {"state": "the saddle", "is": "a saddle", "energy_eV": -0.1, "lengths_Å": {"B161–Si11": 1.97, "H162–H159": 0.75, "B161–H162": 2.42, "Si11–H159": 3.19}, "angles_deg": {"H162–B161–Si11": 113, "H159–Si11–B161": 47, "B161–H162–H159": 74, "Si11–H159–H162": 125}, "imaginary_wavenumber_per_cm": 78, "stiff_vibrations_per_cm": [2151, 2558, 2656, 4322], "bonded_neighbours_Å": {"Si11": "B161 1.97, Si27 2.38, Si12 2.41, Si23 2.43", "H159": "H162 0.75", "B161": "H164 1.19, H163 1.20, Si11 1.97", "H162": "H159 0.75"}, "loewdin_charges_e": {"Si11": 0.18, "H159": 0.05, "B161": -0.25, "H162": 0.07, "mean of all atoms": 0.04}, "gap_eV": {"r²SCAN+rVV10": 1.62, "HSE06-D3(BJ)": 2.08}, "dipole_e_Å": 0.17}, {"state": "intermediate 1", "is": "a minimum", "energy_eV": -0.19, "lengths_Å": {"B161–Si11": 1.92, "H162–H159": 0.74, "B161–H162": 3.86, "Si11–H159": 3.39}, "other_bonds_since_the_reactants": "Si23–B161 formed"}, {"state": "the path's end", "is": "a minimum", "energy_eV": -0.16, "lengths_Å": {"B161–Si11": 1.92, "H162–H159": 0.74, "B161–H162": 4.02, "Si11–H159": 3.61}, "stiff_vibrations_per_cm": [2156, 2531, 2645, 4406], "bonded_neighbours_Å": {"Si11": "B161 1.92, Si27 2.36, Si12 2.40, Si23 2.59", "H159": "H162 0.74", "B161": "H164 1.19, H163 1.20, Si11 1.92, Si23 2.33", "H162": "H159 0.74"}, "loewdin_charges_e": {"Si11": 0.3, "H159": 0.03, "B161": -0.48, "H162": 0.04, "mean of all atoms": 0.04}, "gap_eV": {"r²SCAN+rVV10": 1.57, "HSE06-D3(BJ)": 2.03}, "dipole_e_Å": 0.05, "other_bonds_since_the_reactants": "Si23–B161 formed"}, {"state": "the surface after the step", "is": "a minimum", "lengths_Å": {"B161–Si11": 1.92}, "stiff_vibrations_per_cm": [2155, 2533, 2644], "bonded_neighbours_Å": {"Si11": "B161 1.92, Si27 2.36, Si12 2.40, Si23 2.58", "B161": "H164 1.19, H163 1.20, Si11 1.92, Si23 2.34"}, "loewdin_charges_e": {"Si11": 0.3, "B161": -0.48, "mean of all atoms": 0.04}, "gap_eV": {"r²SCAN+rVV10": 1.58, "HSE06-D3(BJ)": 2.03}, "band_edges_from_the_vacuum_eV": {"r²SCAN+rVV10": {"highest_filled": -5.49, "lowest_empty": -3.91}, "HSE06-D3(BJ)": {"highest_filled": -5.73, "lowest_empty": -3.7}}, "dipole_e_Å": 0.04, "other_bonds_since_the_reactants": "Si23–B161 formed"}, {"state": "the leaving gas", "is": "a molecule of H₂", "lengths_Å": {"H162–H159": 0.74}, "stiff_vibrations_per_cm": [4432], "bonded_neighbours_Å": {"H159": "H162 0.74", "H162": "H159 0.74"}, "loewdin_charges_e": {"H159": 0.04, "H162": 0.04, "mean of all atoms": 0.04}, "homo_lumo_gap_eV": {"r²SCAN+rVV10": 10.91, "HSE06-D3(BJ)": 11.49}}]}, "structures": {"about": "Positions in Å of the reacting groups and the atoms that hold them, with the vacuum along +z. The slab is periodic in its plane, so two bonded atoms may be printed a cell apart. The minima and saddles are r²SCAN+rVV10's.", "the path's start": "Si11 8.67 7.92 14.80; Si12 11.09 7.92 14.77; Si23 8.05 5.94 13.59; Si27 8.05 9.88 13.59; H159 8.47 8.87 16.78; B161 7.86 7.74 16.68; H162 8.05 8.67 17.58; H163 6.67 7.84 16.58; H164 8.40 6.84 17.25", "the saddle": "Si11 8.70 7.95 14.78; Si12 11.11 7.92 14.77; Si23 8.05 5.94 13.59; Si27 8.04 9.90 13.58; H159 8.00 9.14 17.67; B161 7.69 7.26 16.32; H162 7.48 8.86 18.12; H163 6.50 7.39 16.31; H164 8.20 6.54 17.12", "the path's end": "Si11 8.77 8.07 14.83; Si12 11.17 7.95 14.78; Si23 7.98 5.89 13.68; Si27 8.06 9.93 13.55; H159 10.16 9.87 17.63; B161 7.62 6.87 15.77; H162 9.43 9.84 17.78; H163 6.43 7.03 15.69; H164 8.07 6.09 16.56"}, "notes_on_the_results": {"doubts": ["At the path's start Si11–H159 parted already. No saddle was located for that, and one may lie higher."]}, "run_times": ["relaxations with the learned potential PET-MAD and D3(BJ) (160 atoms): 37 s on 8 vCPUs (AMD EPYC).", "search for the step's paths with the learned potential PET-MAD and D3(BJ) (164 atoms): 5,390 s on 16 vCPUs (Intel Xeon).", "r²SCAN+rVV10 relaxation in our DFT code, with the learned potential PET-MAD choosing the steps, 4 runs (160 to 164 atoms): 60 to 165 s each on 16 vCPUs (AMD EPYC).", "r²SCAN+rVV10 single point in our DFT code, with a search for lower electronic states, 8 runs (160 to 164 atoms): 87 to 196 s each on 16 vCPUs (AMD EPYC, Intel Xeon).", "r²SCAN+rVV10 relaxation of a molecule in our DFT code, with the learned potential PET-MAD choosing the steps, 2 runs (2 to 4 atoms): 10 to 18 s each on 8 vCPUs (AMD EPYC).", "r²SCAN+rVV10 single point of a molecule in our DFT code, with a search for lower electronic states, 2 runs (2 to 4 atoms): 17 to 20 s each on 8 vCPUs (AMD EPYC).", "r²SCAN+rVV10 search for saddles and their ends in our DFT code, with the learned potential PET-MAD choosing the steps (164 atoms): 1,496 s on 16 vCPUs (AMD EPYC).", "rev-vdW-DF2 single point of a molecule in our DFT code, with a search for lower electronic states, 2 runs (2 to 4 atoms): 9 to 10 s each on 8 vCPUs (AMD EPYC).", "RPBE single point of a molecule in our DFT code, with a search for lower electronic states, 2 runs (2 to 4 atoms): 6 to 7 s each on 8 vCPUs (AMD EPYC).", "HSE06-D3(BJ) single point of a molecule in our DFT code, with a search for lower electronic states, 2 runs (2 to 4 atoms): 10 to 12 s each on 8 vCPUs (AMD EPYC).", "ωB97M-V single point of a molecule in our DFT code, with a search for lower electronic states, 2 runs (2 to 4 atoms): 25 to 26 s each on 8 vCPUs (AMD EPYC).", "rev-vdW-DF2 single point in our DFT code, with a search for lower electronic states (160 atoms): 88 s on 16 vCPUs (AMD EPYC).", "RPBE single point in our DFT code, with a search for lower electronic states (160 atoms): 116 s on 16 vCPUs (Intel Xeon).", "HSE06-D3(BJ) single point in our DFT code, with a search for lower electronic states (160 atoms): 22 s on one H200.", "ωB97M-V single point in our DFT code, with a search for lower electronic states (160 atoms): 67 s on one H200.", "rev-vdW-DF2 single points on 4 structures in our DFT code, with a search for lower electronic states (164 atoms): 540 s on 16 vCPUs (AMD EPYC).", "RPBE single points on 4 structures in our DFT code, with a search for lower electronic states (164 atoms): 346 s on 16 vCPUs (AMD EPYC).", "HSE06-D3(BJ) single points on 4 structures in our DFT code, with a search for lower electronic states (164 atoms): 77 s on one H200.", "ωB97M-V single points on 4 structures in our DFT code, with a search for lower electronic states (164 atoms): 270 s on one H200.", "r²SCAN+rVV10 force constants by finite differences in our DFT code, 5 runs (160 to 164 atoms): 628 to 1,209 s each on 16 vCPUs (AMD EPYC).", "r²SCAN+rVV10 force constants by finite differences in our DFT code, 2 runs (2 to 4 atoms): 23 to 39 s each on 8 vCPUs (AMD EPYC).", "single points of a molecule or a capped cluster in HSE06-D3(BJ), ωB97M-V, r²SCAN+rVV10, in a triple-zeta basis, in our DFT code, 7 runs (2 to 29 atoms): 3 to 62 s each on 8 vCPUs (AMD EPYC, Intel Xeon).", "CCSD(T) of a molecule or a capped cluster in a triple-zeta basis, with MP2 in a quadruple-zeta one, in our DFT code, 5 runs (25 to 29 atoms): 79 to 294 s each on 32 vCPUs (AMD EPYC, Intel Xeon).", "CCSD(T) of a molecule or a capped cluster in a triple-zeta basis, with MP2 in a quadruple-zeta one, in our DFT code, 2 runs (2 to 4 atoms): 4 to 5 s each on 8 vCPUs (AMD EPYC, Intel Xeon)."]}